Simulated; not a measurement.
{"step": "Ni(CH2CHCH2)2* → Ni(CH2CHCH2)(CH2CHCH)* + H*", "face": "NiSi(111)", "about": "Part of a network of reactions for the thermal atomic layer deposition of NiSi on itself. The slab was cut from the crystal at rev-vdW-DF2's lattice (a = 5.156, b = 3.364, c = 5.600 Å), and is 8.2 Å thick, with its lowest 57% of atoms held and Ni and Si outermost. In rev-vdW-DF2 it had the lowest surface energy, by only 1 to 3%, of 39 endings of 9 low-index faces that aren't polar, each in its smallest cell, at chemical potentials midway between those of the film's equilibria with its two neighbouring solids. In rev-vdW-DF2's tests of this slab with Cl, CO and an adatom, a finer k-mesh than the energies' moved an energy of adsorption by up to 0.01 eV (0.8%), a wider cell (where the site was the same) by 0.009 eV (0.7%), and more held layers by 0.03 eV (2.3%), where the percentages are of those energies' mean size.", "method": "Plane-wave PAW DFT in our DFT code. rev-vdW-DF2 made the structures and vibrations, from starts that learned potentials proposed, and r²SCAN+rVV10, optB88-vdW and RPBE are single points on those structures. optB88-vdW is close kin to rev-vdW-DF2, so their agreement shows little, and RPBE has no dispersion, so it binds large fragments too weakly. A star marks what is adsorbed. Each fragment is alone in its cell on a clean face, where a film that grows is crowded and rough. Energies are electronic, with no zero-point energy unless they say so. The slab is Ni42Si48, with its lowest 51 atoms held, in a cell of 1.16 nm² by 25 Å, with a dipole correction. Its k-mesh is 2×2 shifted for structures and 3×3 shifted for energies, which are extrapolated from a Gaussian smearing of 0.2 eV. Each energy had a search for lower electronic states. rev-vdW-DF2's also tested for a magnet, and the other methods have spin only where it found one. Wavenumbers are with the slab held still, so by the reduced mass the stretch of a bond to one of its atoms is too low, by up to about half where that atom is much the lighter. Reactants and products are each at their lowest found, and apart, from runs that aren't among those timed here. For a metal complex that any cycle doses, a whole silane, H2, O2, O3 and N2O, that is only among the forms in which it lands from the gas. Free molecules and solids were relaxed in rev-vdW-DF2 too, in cells and meshes of their own, and each method has one cutoff for them and the slab. Atoms count as bonded within 1.22 times the sum of their covalent radii plus 0.1 Å, and hollows of different stacking aren't told apart.", "search": "The learned potential PET-MAD began 18 scans and 40 guesses with the bonds half made, and refined the lowest, which it also tried at 24 other places. Another learned potential climbed from 32 copies of the lowest tops. DFT tried 4 of the lowest paths, and a lower one may exist. Moves between sites and conformers are taken to be faster than the step. One calculator jumped between all these structures, which is the likely cause of any warning on its trajectory's energy.", "known_errors": ["Against 15 barriers of small molecules on Ru, Rh, Ir and NiAl, derived from measurements (three are those of functionals that match molecular beams, one of them RPBE), the mean absolute error was 0.41 eV (46% of the mean size) in rev-vdW-DF2, 0.50 (55%) in r²SCAN+rVV10, 0.35 (39%) in optB88-vdW and 0.16 (18%) in RPBE. On average rev-vdW-DF2 put the 7 from the gas 0.56 eV (77%) too low, the 5 splittings on the surface 0.29 eV (31%) too low and the 3 recombinations 0.28 eV (22%) too high. In rev-vdW-DF2, 29 differences between them of over 0.2 eV (0.87 on average) were 58% off, and 86% had the right sign. So rev-vdW-DF2 missed our pass mark (0.2 eV and 25%, with differences under 50% off and 85% right in sign). RPBE met it. Trends between faces are barely tested. No measured case had a halogen, a precursor or a large ligand, or was on Mo or a silicide.", "In all 26 whole reactions that were checked against tabulated enthalpies (of metal halides, carbonyls and RuO₄), all four methods put the way from the gaseous precursor to the film too far uphill, by a mean 1.6 to 1.9 eV a molecule (47% to 57% of the mean size). Their spread doesn't show this error, and how it's shared among the steps is unknown.", "A random 162 steps were searched again on PET-MAD alone, about three times as hard and from another seed. In rev-vdW-DF2 its top was over 0.1 eV lower (about 14% of a typical barrier) in 24, and that much higher in 11. Only 10 of the lower ones were converged saddles that lead to the products, and those were at most 0.5 eV lower.", "As a test of the program alone, VASP made r²SCAN+rVV10 single points on the same structures for 1099 steps of smaller fragments without spin. Its barriers differed from our DFT code's by a mean 0.004 eV (0.6% of their mean size), and by at most 0.03."], "outcome": "The top is a saddle that was converged on DFT's forces, with a negative curvature along its mode. DFT relaxations from its two sides gave the structures before and after it. Those could stop at 0.05 eV/Å, so either may be a shelf and no true minimum.", "top_above_the_reactants_eV": {"rev-vdW-DF2": 1.21, "r²SCAN+rVV10": 1.24, "optB88-vdW": 1.21, "RPBE": 1.26, "range": "0.05 eV, 4% of their mean size (0.03 eV without RPBE)"}, "top_above_the_free_molecule_eV": {"rev-vdW-DF2": -1.99, "r²SCAN+rVV10": -2.32, "optB88-vdW": -2.04, "RPBE": -0.53, "range": "1.79 eV, 104% of their mean size (0.33 eV without RPBE)", "signs": "agree"}, "reaction_energy_eV": {"rev-vdW-DF2": -0.7, "r²SCAN+rVV10": -0.88, "optB88-vdW": -0.68, "RPBE": -0.64, "range": "0.24 eV, 33% of their mean size (0.20 eV without RPBE)", "signs": "agree"}, "rates": {"about": "By transition-state theory, at kT/h over the highest in free energy of the top and the two sides, with no tunnelling, diffusion or count of equivalent paths. Where two fragments meet, a constant is per site, and is to be multiplied by both coverages. The adsorbate's atoms vibrate harmonically on a rigid slab, with imaginary modes and those under 50 cm⁻¹ raised to that, which understates the entropy of what is loosely bound.", "°C": [200, 300, 400], "forward": {"rev-vdW-DF2_zero_point_change_to_the_top_eV": -0.2, "rev-vdW-DF2_prefactor_over_the_top_at_300_°C_per_s": "5.9e+12", "log10_rate_constant_per_s": {"rev-vdW-DF2": [1.9, 3.8, 5.2], "r²SCAN+rVV10": [1.6, 3.6, 5.0], "optB88-vdW": [1.9, 3.8, 5.2], "RPBE": [1.4, 3.4, 4.9], "range": [0.5, 0.4, 0.3], "range_without_RPBE": [0.3, 0.2, 0.2]}}, "backward": {"rev-vdW-DF2_zero_point_change_to_the_top_eV": -0.08, "rev-vdW-DF2_prefactor_over_the_top_at_300_°C_per_s": "4.5e+12", "log10_rate_constant_per_s": {"rev-vdW-DF2": [-7.0, -3.5, -1.1], "r²SCAN+rVV10": [-9.2, -5.3, -2.6], "optB88-vdW": [-6.8, -3.4, -0.9], "RPBE": [-6.8, -3.4, -0.9], "range": [2.4, 1.9, 1.7], "range_without_RPBE": [2.4, 1.9, 1.7]}}, "from_the_gas": {"about": "Of an ideal gas that is trapped at every collision, and then either leaves or takes this step, on 15 sites a nm².", "collisions_per_site_and_s_at_10_Pa": [6800.0, 6200.0, 5700.0], "log10_chance_per_collision": {"rev-vdW-DF2": [0.0, 0.0, 0.0], "r²SCAN+rVV10": [0.0, 0.0, 0.0], "optB88-vdW": [0.0, 0.0, 0.0], "RPBE": [0.0, -0.2, -0.6], "range": [0.0, 0.2, 0.6], "range_without_RPBE": [0.0, 0.0, 0.0]}}}, "in_rev-vdW-DF2": {"apart": {"Ni(CH2CHCH2)2*": "Ni to 2 Ni and 1 Si; C to 1 Si (×2)", "Ni(CH2CHCH2)(CH2CHCH)*": "Ni to 1 Ni and 3 Si; C to 1 Si (×3)", "H*": "H to 1 Si"}, "along_the_path": {"before": {"eV_against_the_top_on_the_structures_mesh": -1.1, "parting_C10–H11_Å": 1.1, "bonded": "Ni to 2 Ni and 2 Si; C to 1 Si (×2)"}, "top": {"eV_against_the_top_on_the_structures_mesh": 0.0, "parting_C10–H11_Å": 1.66, "bonded": "Ni to 2 Ni and 2 Si; C to 1 Si (×2); H to 1 Si"}, "after": {"eV_against_the_top_on_the_structures_mesh": -0.2, "parting_C10–H11_Å": 2.5, "bonded": "Ni to 2 Ni and 2 Si; C to 1 Si (×2); H to 1 Si"}}, "at_the_top": {"bonds_to_the_slab_Å": {"Ni1–Si(s)": [2.35, 2.69], "Ni1–Ni(s)": [2.39, 2.48], "C2–Si(s)": [1.93], "C10–Si(s)": [1.89], "H11–Si(s)": [1.64]}, "own_bonds_Å": {"Ni1–C5": 2.12, "C2–C5": 1.51, "Ni1–C7": 2.07, "C5–C7": 1.39, "C10–C13": 1.4, "Ni1–C15": 2.05, "C13–C15": 1.42}, "bader_charge_e": -1.56, "bader_charges_e": {"Ni1": 0.24, "C2": -0.62, "C5": -0.07, "C7": -0.13, "C10": -0.72, "C13": -0.0, "C15": -0.15}, "work_function_eV": {"clean": 4.92, "with_it": 4.18}, "d_band_centre_of_the_bonded_atoms_when_clean_eV": -1.96, "largest_move_of_a_slab_atom_Å": 0.29, "wavenumbers_cm-1": "795i 73 99 108 134 148 177 198 213 224 327 362 380 383 399 432 532 555 616 656 679 695 825 858 867 876 898 931 1018 1024 1060 1087 1163 1174 1222 1241 1302 1367 1382 1402 1475 1499 2919 2933 2969 2983 3002 3017 3023 3039 3101", "structure_Å": "Ni1 0.00 0.00 1.44; C2 -2.01 -2.30 1.93; H3 -3.05 -1.92 1.95; H4 -2.02 -3.29 2.42; C5 -1.08 -1.37 2.65; H6 -1.56 -0.66 3.34; C7 0.29 -1.57 2.76; H8 0.76 -2.42 2.27; H9 0.86 -1.12 3.57; C10 -0.76 3.60 1.78; H11 -2.20 3.11 1.14; H12 -1.24 4.53 2.12; C13 -0.54 2.63 2.77; H14 -1.16 2.73 3.67; C15 0.35 1.53 2.76; H16 1.32 1.69 2.26; H17 0.45 1.03 3.73; Ni(s) 0.03 -1.21 -0.73; Si(s) 2.06 -0.45 -0.23; Si(s) -1.49 0.69 -0.24; Ni(s) 0.69 1.44 -0.34; Si(s) -1.60 -2.58 0.06; Si(s) 0.01 3.67 0.06; Si(s) -3.14 2.89 -0.19"}}, "run_times": ["a search for a fragment's poses with the learned potential PET-MAD (107 atoms): 1,981 s on 16 vCPUs (AMD EPYC).", "a search for a step's saddles with the learned potential PET-MAD (107 atoms): 1,349 s on 16 vCPUs (AMD EPYC).", "rev-vdW-DF2 search for a saddle and its ends in our DFT code, with the learned potential PET-MAD choosing the steps, 2 runs (107 atoms): 535 to 944 s each on 16 vCPUs (AMD EPYC).", "rev-vdW-DF2 relaxation of a slab in our DFT code (90 atoms): 40 s on 16 vCPUs (AMD EPYC).", "rev-vdW-DF2 single point on a slab in our DFT code, with a search for lower electronic states, 3 runs (90 to 107 atoms): 27 to 377 s each on 16 vCPUs (AMD EPYC).", "r²SCAN+rVV10 single point on a slab in our DFT code, with a search for lower electronic states, 2 runs (90 to 107 atoms): 126 to 193 s each on 16 vCPUs (AMD EPYC).", "optB88-vdW single point on a slab in our DFT code, with a search for lower electronic states, 2 runs (90 to 107 atoms): 44 to 89 s each on 16 vCPUs (AMD EPYC).", "RPBE single point on a slab in our DFT code, with a search for lower electronic states, 2 runs (90 to 107 atoms): 29 to 63 s each on 16 vCPUs (AMD EPYC).", "searches for saddles and their ends with a learned potential, and not DFT (107 atoms): 28 s on one shared H100.", "rev-vdW-DF2 force constants of an adsorbate by finite differences in our DFT code, 3 runs (107 atoms): 603 to 732 s each on 16 vCPUs (AMD EPYC)."]}